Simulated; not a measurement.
{"formula": "ZrMo2O8", "space_group": "P-3m1", "property": "Bader charges", "method": {"name": "r²SCAN, with Bader's analysis of the density", "program": "our DFT code", "known_error": "In our tests on over 100 crystals, our DFT code's and VASP's mean charges of an element differed by 0.01 e in the median, and by about 0.3 e at most, in perchlorates, where our DFT code's match a calculation with all the electrons."}, "notes": ["Sites are numbered by element in the order of the structure's list, and are given only where an element's atoms differ by 0.05 e or more.", "A Bader charge is not an oxidation state: in a salt it's usually smaller, and in an alloy it also counts how the atoms share the space.", "Our own script averages the atoms' charges, and gives any maximum of the density on a bond between two like atoms of a non-metal or metalloid to those atoms.", "The remaining notes are on the crystal's structure and ground state.", "A real form can lie above another if it is made at high pressure or temperature. DFT can also misrank two forms, as r²SCAN puts rutile above anatase, and hcp Co above bcc.", "In a wide-gap oxide of Ti, V, Nb, Ta, Mo or W, the gap in r²SCAN is typically 0 to 15% below the measured edge of absorption, by our tests."], "caution": "The crystal's structure or ground state is in some doubt; see the notes after the results.", "values": {"mean_charges_e": {"Zr": 2.79, "Mo": 2.77, "O": -1.04}, "charges_of_unlike_sites_e": {"O1": -0.88, "O2": -1.1}, "mean_basin_volumes_Å3": {"Zr": 10.2, "Mo": 11.1, "O": 18.4}}, "structure": {"cell": {"a": 5.878, "c": 6.153}, "sites": [["Zr", "1a", 0, 0, 0], ["Mo", "2d", "1/3", "2/3", 0.2897], ["O", "2d", "1/3", "2/3", 0.5659], ["O", "6i", 0.1678, 0.8322, 0.1929]], "relaxed_in": "r²SCAN", "starting_structure": "a calculated one from the Open Quantum Materials Database"}, "ground_state": {"method": "r²SCAN", "program": "our DFT code", "energy_above_hull_meV_per_atom": 6, "magnetic_order": "none"}, "notes_on_the_results": {"notes": ["The basins leave out 2% of the cell, where the density is under 0.001 electrons per bohr³.", "The remaining notes are on the crystal's structure and ground state.", "The crystal's relaxation began in space group C2/m with 11 atoms in the primitive cell, and ended within 0.03 Å of the higher symmetry of space group P-3m1.", "The crystal lies 6 meV per atom above another structure of this formula, a measured one (COD 1540280) in space group C2/c."]}, "run_times": {"this_property": ["Our DFT code, r²SCAN single point with Bader charges (11 atoms, 240 k-points): 19 s on 4 vCPUs (AMD EPYC)."]}}